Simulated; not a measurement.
{"formula": "Ni2NbGa", "space_group": "Fm-3m", "property": "relaxed structure and ground state", "method": {"name": "optB86b-vdW", "program": "VASP 6.6.1", "in_general": "The crystal is relaxed with density functional theory in VASP, a plane-wave PAW code, using optB86b-vdW, a nonlocal van der Waals functional, with spin. DFT starts from a learned potential's guess (PET-MAD or PET-OMat) where that lies near the starting structure, and from the starting structure too where the guess goes far. A few collinear magnetic orders are tried wherever a moment survives, and the relaxation keeps the starting symmetry unless such an order lowers it. All this is at 0 K, for perfectly ordered crystals, without zero-point energy, spin–orbit coupling or a Hubbard U. VASP gives the energies, forces and stresses, and our own optimiser moves the atoms and the cell, with the stress corrected for the finite cutoff."}, "values": {"volume_Å3_per_atom": 13.16, "density_g_per_cm3": 8.83, "formation_energy_eV_per_atom": -0.355, "band_gap_eV": 0.0, "magnetic_order": "none"}, "structure": {"cell": {"a": 5.95}, "sites": [["Ni", "8c", 0.25, 0.25, 0.25], ["Nb", "4a", 0, 0, 0], ["Ga", "4b", 0.5, 0.5, 0.5]], "relaxed_in": "optB86b-vdW", "starting_structure": "a calculated one from the Materials Project", "before_relaxation": {"space_group": "Fm-3m", "cell": {"a": 5.947}, "sites": [["Ni", "8c", 0.25, 0.25, 0.25], ["Nb", "4a", 0, 0, 0], ["Ga", "4b", 0.5, 0.5, 0.5]]}}, "notes_on_the_results": {"notes": ["Relaxed Ni₂NbGa: space group Fm-3m, 4 atoms in the primitive cell, 13.16 Å³ per atom, 8.83 g/cm³", "Neighbours: Ni has 4 Ga at 2.58 Å, 4 Nb at 2.58 Å and 6 Ni at 2.97 Å. Nb has 8 Ni at 2.58 Å and 6 Ga at 2.97 Å. Ga has 8 Ni at 2.58 Å and 6 Nb at 2.97 Å.", "Formation energy: −0.355 eV per atom, from ferromagnetic fcc Ni (space group Fm-3m), bcc Nb (space group Im-3m) and α-Ga (space group Cmce).", "Magnetism: no moments. No lower state came from starting with parallel spins.", "Band gap (optB86b-vdW): none, so it is a metal. The density of states at the Fermi level, averaged over about 0.1 eV, is 0.56 per eV per atom."]}, "run_times": {"this_calculation": ["VASP, optB86b-vdW single point, 4 runs (4 atoms, light settings): from 28 s (5×5×5 k-mesh, spin-polarised) to 39 s (432 k-points, spin-polarised) on 16 vCPUs (AMD EPYC), summing to 2.2 min.", "The learned potential PET-OMat, finite-difference Hessian to precondition DFT's relaxation, 2 runs (4 atoms): 11 to 12 s each on 4 vCPUs (AMD EPYC).", "VASP, optB86b-vdW relaxation, 2 runs (4 atoms): 72 s (7×7×7 k-mesh, 2 steps) and 4.1 min (13×13×13 k-mesh, 3 steps) on 16 vCPUs.", "VASP, optB86b-vdW single point with band energies (4 atoms, 1,024 k-points, bands at 83 k-points): 84 s on 16 vCPUs (AMD EPYC).", "Together these used 2.4 vCPU-hours."]}}